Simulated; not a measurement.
{"formula": "RbInGa2Br8", "space_group": "P-3", "property": "effective masses", "method": {"name": "r²SCAN+rVV10 without spin–orbit coupling or phonons, as the bare bands' conductivity masses, averaged over each edge's carriers at 300 K", "program": "The DFT code and BoltzTraP2 26.3.1", "known_error": "In our tests against HSE06 with spin–orbit coupling, r²SCAN's mean masses were 8% off for the electrons of 12 semiconductors and 13% off for the holes of nine, which were mostly too light."}, "notes": ["A carrier's mass is the harmonic mean over directions.", "The distance to the next band is the least at one k-point, among the states within 0.1 eV of the edge.", "Spin–orbit coupling on its heavy atoms can change the masses markedly.", "The remaining notes are on the crystal's structure and ground state.", "The gap of a halide in r²SCAN+rVV10 is typically 25 to 35% too narrow, by our tests."], "values": {"electron_mass_mₑ": 0.49, "electron_masses_by_direction_mₑ": {"in the ab plane": 0.49, "along c": 0.48}, "electron_density_of_states_mass_mₑ": 0.46, "effective_density_of_conduction_states_at_300_K_per_cm3": 7.9e+18, "conduction_bottom_at": "A", "distance_to_the_next_conduction_band_eV": 0.68, "hole_mass_mₑ": 1.9, "hole_masses_by_direction_mₑ": {"in the ab plane": 7.4, "along c": 0.76}, "hole_density_of_states_mass_mₑ": 4.7, "effective_density_of_valence_states_at_300_K_per_cm3": 2.6e+20, "valence_top_at": "A", "distance_to_the_next_valence_band_eV": 0.95}, "structure": {"cell": {"a": 6.743, "c": 10.759}, "sites": [["Rb", "1a", 0, 0, 0], ["In", "1b", 0, 0, 0.5], ["Ga", "2d", "1/3", "2/3", 0.2194], ["Br", "2d", "1/3", "2/3", 0.0028], ["Br", "6g", -0.0017, 0.3437, 0.2883]], "relaxed_in": "r²SCAN+rVV10", "starting_structure": "a calculated one from the Alexandria database"}, "ground_state": {"method": "r²SCAN+rVV10", "program": "dft", "energy_above_hull_meV_per_atom": 26, "magnetic_order": "none"}, "run_times": {"this_property": ["r²SCAN+rVV10 single point with band energies, 5 runs (12 atoms, 24 k-points): from 3 s (bands at 30 k-points) to 35 s (bands at 320 k-points) on 16 vCPUs, summing to 82 s.", "r²SCAN+rVV10 single point with band energies (12 atoms, 24 k-points, bands at 1 k-point): 8 s on 4 vCPUs (Intel Xeon).", "BoltzTraP2, band interpolation and Boltzmann transport (12 atoms, 3 bands, 375 irreducible k-points): 3 s on 4 vCPUs (AMD EPYC).", "Together these used 23 vCPU-minutes."]}}